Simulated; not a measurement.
{"material": "amorphous Hf₃₈Al₂₉Y₂₆Zr₇ oxide", "family": "amorphous high-κ oxides", "design": {"base": "Hf", "second": "Y", "second_percent": 26, "third": "Zr", "third_percent": 7, "fourth": "Al", "fourth_percent": 29, "nitrogen": 0}, "nominal_atomic_percent": {"Al": 10.64, "Hf": 13.94, "O": 63.3, "Y": 9.54, "Zr": 2.57}, "method": "One cell of this glass, which learned potentials quenched from the melt and DFT then relaxed. One cell's values scatter about the glass's. Springs kept the hot anions from pairing. So fast a quench leaves more disorder than a real glass has, and the composition may really crystallise or unmix. VASP then calculated the cells in r²SCAN+rVV10 at one k-point, without spin. A cell counts as relaxed if no force is over 0.15 eV/Å. A learned potential proposes how the ions follow a strain or a field, and directions in which it slides are pinned. That can leave one cell's modulus a fifth too high. The moduli are Voigt's averages, an upper bound. Neighbours are counted within 1.32 times the cation's usual distance to its three nearest anions, and their means are over the cations. The mean bond length averages each kind of bond's median. The formation energy is from the elements' crystals and molecules, whose runs had their own cutoff and k-meshes, with no correction. The electrons' responses are plain r²SCAN's. The spectrum is of independent electrons on a finer mesh, with the empty bands raised by HSE06's shift. Tauc's line is fitted where α is 30,000 to 200,000 per cm, and no gap is given where it ends well below the cells' lowest transitions. The index is at 633 nm, from ε∞ in a finite field, with that spectrum's dispersion.", "check_against_measurements": {"summary": "Against measurements on dense films and bulk glasses of oxides and oxynitrides, this method's mean error, and its root-mean-square error in a change, were: density 1% low and 5% (45 cases); Young's modulus 18% low and 21% (29 cases); index 1% high and 3% (34 cases); dielectric constant κ 3% low and 37% (76 cases); Tauc gap 13% low and 23% (31 cases, and 1 with no value). Over amorphous materials of all sorts, they were 1% high and 2% for 50 bond lengths, and 1% high and 13% for 53 coordination numbers. No formation energy or thermal conductivity was compared.", "properties": {"density": {"bar": "met", "least_change_taken_as_resolved": "12%"}, "Young's modulus": {"bar": "missed, with an error in a change of 21% (23% among films), against a bar of 11% and 64% for predicting no change", "least_change_taken_as_resolved": "26%"}, "refractive index": {"bar": "missed, with an error in a change of 4.1% among films, against a bar of 3.5% and 19% for predicting no change", "least_change_taken_as_resolved": "7%"}, "dielectric constant κ": {"bar": "missed, with an error in a change of 37% (45% among films), against a bar of 15% and 90% for predicting no change", "least_change_taken_as_resolved": "57%"}, "Tauc gap": {"bar": "missed, with an error in a change of 23%, against a bar of 9% and 39% for predicting no change", "least_change_taken_as_resolved": "26%"}, "mean bond length": {"bar": "missed, with an error in a change of 2.7% among films, against a bar of 2% and 22% for predicting no change", "least_change_taken_as_resolved": "4%"}, "mean coordination number": {"bar": "missed, with an error in a change of 13% (15% among films), against a bar of 10% and 69% for predicting no change", "least_change_taken_as_resolved": "17%"}}}, "atoms_in_the_cell": {"Al": 11, "Hf": 14, "O": 64, "Y": 9, "Zr": 3}, "density_g_per_cm3": 6.282, "youngs_modulus_gpa": 128.828, "mean_coordination": 5.73, "mean_bond_length_angstrom": 2.082, "formation_energy_ev_per_atom": -3.604, "static_dielectric_constant": 14.564, "refractive_index": 1.935, "tauc_gap_ev": 5.579, "bulk_modulus_gpa": 108.269, "shear_modulus_gpa": 49.485, "electronic_dielectric_constant": 3.649, "hse06_gap_between_levels_at_gamma_ev": 5.306, "failures": [], "structure_from_the_learned_potential": {"cubic_cell_side_angstrom": 10.932, "positions_angstrom": {"Al": [[3.349, 3.019, 6.689], [1.948, 0.204, 2.472], [5.916, 2.969, 4.99], [8.721, 3.933, 2.239], [9.863, 7.809, 0.696], [2.209, 2.902, 1.49], [1.083, 10.787, 5.599], [9.862, 4.972, 10.103], [6.026, 9.186, 9.361], [7.194, 8.747, 1.963], [5.594, 5.357, 6.43]], "Hf": [[2.922, 4.74, 4.138], [4.009, 8.452, 1.432], [6.11, 0.959, 8.038], [8.932, 0.412, 5.842], [9.169, 10.188, 8.848], [10.587, 8.262, 6.553], [1.694, 5.998, 10.601], [3.133, 10.604, 8.343], [6.874, 9.02, 5.419], [10.209, 9.596, 3.356], [5.54, 3.51, 1.728], [7.967, 6.737, 7.727], [7.394, 0.781, 2.675], [0.359, 2.034, 8.254]], "O": [[9.488, 6.62, 6.092], [10.618, 10.249, 7.095], [2.033, 4.043, 5.818], [8.505, 5.806, 9.406], [6.277, 4.648, 4.931], [3.911, 7.859, 3.296], [10.169, 0.734, 9.907], [8.129, 7.778, 0.804], [3.909, 2.313, 1.194], [4.115, 2.843, 5.032], [6.517, 1.73, 0.887], [1.338, 7.128, 6.785], [6.099, 10.244, 1.933], [2.616, 7.338, 0.721], [4.922, 9.465, 10.696], [9.869, 4.392, 3.457], [2.274, 9.352, 9.516], [2.138, 3.256, 8.158], [8.964, 4.202, 0.517], [1.768, 0.954, 9.176], [1.647, 6.235, 4.102], [0.76, 8.983, 4.875], [5.103, 9.989, 8.087], [2.147, 4.156, 0.251], [9.254, 1.275, 7.684], [10.151, 9.123, 10.458], [1.371, 1.396, 1.321], [9.253, 8.282, 8.108], [7.292, 10.52, 9.614], [8.923, 2.423, 5.418], [7.215, 2.411, 8.902], [10.533, 0.454, 4.481], [2.565, 10.078, 6.459], [0.752, 9.94, 2.073], [4.343, 4.785, 2.687], [4.573, 4.172, 7.411], [6.558, 2.035, 6.364], [1.772, 3.429, 3.113], [6.591, 7.557, 9.112], [7.33, 0.053, 4.552], [10.151, 7.773, 2.503], [2.235, 0.39, 4.168], [4.158, 6.052, 5.403], [10.669, 6.272, 0.333], [6.052, 2.199, 3.408], [7.113, 4.783, 2.229], [6.487, 7.169, 6.297], [4.058, 1.358, 7.141], [7.228, 4.872, 7.3], [10.578, 3.82, 6.888], [9.119, 9.172, 5.175], [7.123, 8.106, 3.635], [7.563, 10.311, 7.079], [4.975, 9.436, 5.209], [5.767, 7.446, 1.448], [1.021, 1.484, 6.4], [8.758, 2.149, 2.137], [0.291, 5.513, 9.068], [4.663, 1.22, 9.598], [5.479, 4.429, 10.871], [3.371, 10.466, 1.642], [9.84, 3.32, 9.228], [8.605, 10.077, 2.239], [2.845, 5.684, 8.992]], "Y": [[5.731, 6.378, 3.558], [10.444, 6.311, 4.029], [6.951, 6.114, 0.001], [0.117, 2.84, 4.811], [2.917, 7.983, 5.221], [4.16, 0.463, 5.121], [3.899, 3.684, 9.543], [0.929, 10.498, 10.773], [8.563, 2.126, 10.636]], "Zr": [[8.488, 3.246, 7.313], [4.913, 0.477, 0.54], [1.416, 5.202, 7.507]]}}, "structure_relaxed_by_dft": {"cubic_cell_side_angstrom": 10.895, "positions_angstrom": {"Al": [[3.323, 2.99, 6.677], [1.917, 0.219, 2.45], [5.903, 2.957, 4.979], [8.7, 3.911, 2.242], [9.839, 7.778, 0.709], [2.189, 2.906, 1.479], [1.073, 10.752, 5.584], [9.845, 4.954, 10.078], [6.01, 9.152, 9.333], [7.16, 8.708, 1.95], [5.571, 5.341, 6.416]], "Hf": [[2.929, 4.717, 4.135], [4.001, 8.44, 1.433], [6.093, 0.965, 8.008], [8.883, 0.439, 5.819], [9.139, 10.156, 8.813], [10.543, 8.243, 6.539], [1.693, 6.007, 10.549], [3.134, 10.536, 8.3], [6.849, 8.994, 5.409], [10.16, 9.568, 3.354], [5.526, 3.497, 1.722], [7.942, 6.712, 7.701], [7.349, 0.769, 2.657], [0.372, 2.008, 8.244]], "O": [[9.443, 6.593, 6.091], [10.59, 10.233, 7.072], [2.019, 4.013, 5.802], [8.481, 5.753, 9.356], [6.261, 4.63, 4.916], [3.908, 7.836, 3.288], [10.167, 0.726, 9.85], [8.109, 7.746, 0.802], [3.884, 2.312, 1.195], [4.099, 2.843, 5.018], [6.495, 1.722, 0.883], [1.325, 7.104, 6.743], [6.042, 10.194, 1.925], [2.577, 7.359, 0.727], [4.87, 9.449, 10.632], [9.853, 4.368, 3.451], [2.233, 9.252, 9.414], [2.126, 3.237, 8.144], [8.934, 4.19, 0.523], [1.803, 0.927, 9.153], [1.652, 6.213, 4.087], [0.742, 8.964, 4.855], [5.107, 9.952, 8.046], [2.139, 4.162, 0.246], [9.221, 1.284, 7.655], [10.121, 9.086, 10.431], [1.341, 1.407, 1.296], [9.222, 8.256, 8.093], [7.273, 10.479, 9.601], [8.893, 2.441, 5.395], [7.211, 2.403, 8.883], [10.49, 0.464, 4.471], [2.559, 10.038, 6.418], [0.726, 9.913, 2.063], [4.331, 4.773, 2.675], [4.551, 4.149, 7.381], [6.556, 2.019, 6.34], [1.77, 3.408, 3.11], [6.569, 7.525, 9.086], [7.281, 0.052, 4.539], [10.112, 7.745, 2.512], [2.216, 0.394, 4.142], [4.146, 6.028, 5.383], [10.636, 6.239, 0.351], [6.01, 2.176, 3.402], [7.093, 4.755, 2.234], [6.454, 7.142, 6.28], [4.05, 1.341, 7.106], [7.186, 4.85, 7.277], [10.552, 3.813, 6.879], [9.078, 9.147, 5.17], [7.102, 8.082, 3.626], [7.548, 10.28, 7.066], [4.951, 9.401, 5.19], [5.752, 7.422, 1.431], [1.043, 1.482, 6.383], [8.731, 2.128, 2.14], [0.286, 5.527, 9.034], [4.655, 1.241, 9.557], [5.462, 4.413, 10.836], [3.325, 10.439, 1.605], [9.847, 3.3, 9.223], [8.555, 10.04, 2.223], [2.844, 5.677, 8.947]], "Y": [[5.718, 6.356, 3.548], [10.416, 6.28, 4.03], [6.936, 6.077, 0.002], [0.13, 2.83, 4.784], [2.902, 7.959, 5.2], [4.148, 0.467, 5.07], [3.882, 3.669, 9.522], [0.951, 10.428, 10.722], [8.554, 2.105, 10.612]], "Zr": [[8.482, 3.257, 7.304], [4.879, 0.485, 0.524], [1.41, 5.188, 7.473]]}}, "run_times": ["melt and quench on the learned potential PET-MAD-S 1.6 (with VASP's single points, to correct its pressure), 6 runs (98 to 101 atoms): 3,871 to 8,165 s each on 4 vCPUs (AMD EPYC, Intel Xeon).", "r²SCAN+rVV10 relaxation in VASP, 6 runs (98 to 101 atoms): 245 to 1,233 s each on 16 vCPUs (AMD EPYC, Intel Xeon).", "r²SCAN response to a field in VASP, 4 runs (98 to 101 atoms): 1,308 to 1,994 s each on 16 vCPUs (AMD EPYC, Intel Xeon).", "r²SCAN+rVV10 force constants in VASP, 4 runs (98 to 101 atoms): 486 to 1,108 s each on 16 vCPUs (AMD EPYC, Intel Xeon).", "r²SCAN+rVV10 elastic constants in VASP, 6 runs (98 to 101 atoms): 855 to 1,804 s each on 16 vCPUs (AMD EPYC, Intel Xeon).", "HSE06 levels in VASP, 4 runs (98 to 101 atoms): 182 to 330 s each on 16 vCPUs (AMD EPYC, Intel Xeon).", "r²SCAN optical spectrum in VASP, 4 runs (98 to 101 atoms): 475 to 1,458 s each on 16 vCPUs (AMD EPYC, Intel Xeon)."]}